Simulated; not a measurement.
{"material": "amorphous Ti₇₇Ta₁₃Bi₅Ga₅ oxide", "family": "optical oxide films and glasses", "design": {"base": "Ti", "second": "Ta", "second_percent": 13, "third": "Bi", "third_percent": 5, "fourth": "Ga", "fourth_percent": 5}, "nominal_atomic_percent": {"Bi": 1.66, "Ga": 1.66, "O": 66.83, "Ta": 4.31, "Ti": 25.54}, "method": "One cell of this glass, which learned potentials quenched from the melt and DFT then relaxed. One cell's values scatter about the glass's. Springs kept the hot anions from pairing. So fast a quench leaves more disorder than a real glass has, and the composition may really crystallise or unmix. VASP then calculated the cells in r²SCAN+rVV10 at one k-point, without spin. A cell counts as relaxed if no force is over 0.15 eV/Å. A learned potential proposes how the ions follow a strain or a field, and directions in which it slides are pinned. That can leave one cell's modulus a fifth too high. The moduli are Voigt's averages, an upper bound. Neighbours are counted within 1.32 times the cation's usual distance to its three nearest anions, and their means are over the cations. The mean bond length averages each kind of bond's median. The formation energy is from the elements' crystals and molecules, whose runs had their own cutoff and k-meshes, with no correction. The electrons' responses are plain r²SCAN's. The spectrum is of independent electrons on a finer mesh, with the empty bands raised by HSE06's shift. Tauc's line is fitted where α is 30,000 to 200,000 per cm, and no gap is given where it ends well below the cells' lowest transitions. The index is at 633 nm, from ε∞ in a finite field, with that spectrum's dispersion.", "check_against_measurements": {"summary": "Against measurements on dense films and bulk glasses of oxides and oxynitrides, this method's mean error, and its root-mean-square error in a change, were: density 1% low and 5% (45 cases); Young's modulus 18% low and 21% (29 cases); index 1% high and 3% (34 cases); dielectric constant κ 3% low and 37% (76 cases); Tauc gap 13% low and 23% (31 cases, and 1 with no value). Over amorphous materials of all sorts, they were 1% high and 2% for 50 bond lengths, and 1% high and 13% for 53 coordination numbers. No formation energy or thermal conductivity was compared.", "properties": {"density": {"bar": "met", "least_change_taken_as_resolved": "12%"}, "Young's modulus": {"bar": "missed, with an error in a change of 21% (23% among films), against a bar of 11% and 64% for predicting no change", "least_change_taken_as_resolved": "26%"}, "refractive index": {"bar": "missed, with an error in a change of 4.1% among films, against a bar of 3.5% and 19% for predicting no change", "least_change_taken_as_resolved": "7%"}, "dielectric constant κ": {"bar": "missed, with an error in a change of 37% (45% among films), against a bar of 15% and 90% for predicting no change", "least_change_taken_as_resolved": "57%"}, "Tauc gap": {"bar": "missed, with an error in a change of 23%, against a bar of 9% and 39% for predicting no change", "least_change_taken_as_resolved": "26%"}, "mean bond length": {"bar": "missed, with an error in a change of 2.7% among films, against a bar of 2% and 22% for predicting no change", "least_change_taken_as_resolved": "4%"}, "mean coordination number": {"bar": "missed, with an error in a change of 13% (15% among films), against a bar of 10% and 69% for predicting no change", "least_change_taken_as_resolved": "17%"}}}, "atoms_in_the_cell": {"Bi": 2, "Ga": 2, "O": 68, "Ta": 4, "Ti": 26}, "density_g_per_cm3": 5.049, "youngs_modulus_gpa": 127.043, "mean_coordination": 5.912, "mean_bond_length_angstrom": 1.983, "formation_energy_ev_per_atom": -3.106, "static_dielectric_constant": 25.78, "refractive_index": 2.388, "tauc_gap_ev": 3.99, "bulk_modulus_gpa": 103.012, "shear_modulus_gpa": 49.072, "electronic_dielectric_constant": 5.371, "hse06_gap_between_levels_at_gamma_ev": 3.657, "failures": [], "structure_from_the_learned_potential": {"cubic_cell_side_angstrom": 10.612, "positions_angstrom": {"Bi": [[2.596, 5.149, 3.373], [9.246, 4.779, 2.652]], "Ga": [[7.475, 3.213, 7.293], [7.542, 2.268, 4.002]], "O": [[6.293, 2.429, 8.516], [9.144, 2.625, 8.048], [0.977, 1.537, 7.778], [2.995, 10.154, 3.793], [0.781, 3.917, 8.944], [8.411, 8.289, 10.006], [3.524, 8.99, 1.358], [0.655, 4.11, 3.275], [5.817, 1.888, 0.277], [9.507, 7.626, 1.875], [9.555, 6.102, 4.313], [2.247, 10.241, 8.714], [7.145, 9.014, 7.231], [10.235, 10.022, 9.477], [0.56, 9.085, 3.905], [0.09, 0.808, 5.04], [4.876, 6.03, 6.24], [6.903, 6.986, 2.882], [10.095, 7.93, 5.865], [9.302, 10.386, 1.291], [4.101, 1.479, 8.508], [4.808, 9.64, 9.054], [6.22, 6.774, 8.442], [7.424, 4.135, 3.826], [6.024, 9.746, 2.842], [5.401, 4.182, 1.269], [0.8, 1.135, 2.452], [5.692, 1.738, 3.931], [4.031, 0.399, 5.903], [9.673, 5.462, 9.982], [6.075, 7.339, 0.318], [8.048, 4.711, 6.294], [7.16, 6.878, 5.559], [9.435, 2.526, 3.2], [5.987, 10.196, 0.435], [8.468, 9.034, 4.113], [4.736, 4.078, 9.534], [10.444, 2.02, 10.53], [9.596, 10.348, 6.984], [8.094, 1.968, 5.784], [7.541, 0.231, 8.994], [5.339, 8.643, 5.101], [8.35, 2.967, 0.407], [3.942, 6.238, 1.437], [3.087, 4.762, 7.821], [3.991, 1.021, 2.183], [5.146, 5.338, 3.675], [1.457, 6.706, 2.325], [2.022, 5.027, 5.652], [7.613, 4.496, 8.994], [2.759, 3.694, 1.56], [2.955, 2.645, 6.751], [4.021, 8.191, 7.051], [8.738, 7.0, 7.989], [1.824, 7.122, 7.857], [2.188, 0.857, 0.201], [7.563, 1.396, 2.31], [0.069, 5.391, 7.228], [1.956, 9.667, 6.351], [1.11, 9.183, 1.252], [2.071, 5.652, 10.396], [5.713, 3.632, 6.354], [2.59, 2.411, 4.161], [3.437, 7.699, 9.885], [2.839, 7.358, 4.908], [0.24, 3.08, 5.803], [7.32, 5.365, 0.65], [0.591, 7.57, 10.19]], "Ta": [[7.613, 6.495, 9.666], [6.249, 5.14, 5.166], [2.28, 0.004, 1.835], [9.268, 6.234, 6.373]], "Ti": [[9.795, 1.596, 6.505], [3.964, 1.232, 4.169], [3.471, 8.99, 5.184], [4.888, 8.715, 0.094], [0.277, 9.617, 5.64], [9.919, 8.792, 0.52], [8.516, 9.538, 8.377], [3.594, 4.627, 0.428], [5.945, 7.754, 6.851], [4.467, 3.277, 7.859], [0.746, 5.958, 9.183], [2.894, 8.569, 8.434], [5.765, 0.685, 9.414], [9.39, 1.519, 1.509], [2.121, 7.46, 0.878], [6.513, 3.589, 10.429], [2.833, 0.83, 7.262], [1.428, 3.795, 7.12], [5.884, 0.734, 1.947], [0.829, 0.745, 9.501], [9.533, 3.573, 9.608], [0.729, 2.388, 3.941], [5.8, 5.958, 1.809], [9.837, 7.919, 3.662], [6.76, 8.492, 3.867], [3.013, 6.235, 6.566]]}}, "structure_relaxed_by_dft": {"cubic_cell_side_angstrom": 10.593, "positions_angstrom": {"Bi": [[2.593, 5.163, 3.391], [9.213, 4.807, 2.609]], "Ga": [[7.464, 3.211, 7.28], [7.544, 2.276, 3.994]], "O": [[6.293, 2.397, 8.496], [9.134, 2.622, 8.041], [0.962, 1.5, 7.769], [2.999, 10.136, 3.771], [0.787, 3.909, 8.929], [8.363, 8.269, 10.025], [3.5, 8.959, 1.389], [0.657, 4.127, 3.269], [5.853, 1.868, 0.27], [9.494, 7.585, 1.863], [9.558, 6.104, 4.318], [2.235, 10.194, 8.696], [7.104, 9.047, 7.154], [10.208, 9.962, 9.437], [0.59, 9.08, 3.869], [0.037, 0.811, 5.007], [4.869, 6.038, 6.217], [6.936, 6.986, 2.851], [10.113, 7.936, 5.855], [9.282, 10.364, 1.262], [4.11, 1.438, 8.49], [4.789, 9.561, 9.046], [6.223, 6.762, 8.403], [7.409, 4.151, 3.811], [6.016, 9.73, 2.834], [5.38, 4.169, 1.277], [0.752, 1.14, 2.435], [5.679, 1.777, 3.9], [4.035, 0.409, 5.879], [9.627, 5.465, 9.949], [6.057, 7.293, 0.311], [8.038, 4.728, 6.295], [7.172, 6.884, 5.543], [9.409, 2.56, 3.201], [5.961, 10.162, 0.433], [8.486, 9.025, 4.092], [4.725, 4.022, 9.534], [10.421, 2.003, 10.501], [9.572, 10.323, 6.968], [8.07, 1.971, 5.785], [7.534, 0.152, 8.977], [5.322, 8.595, 5.059], [8.348, 2.98, 0.432], [3.917, 6.23, 1.467], [3.1, 4.758, 7.814], [3.987, 1.013, 2.178], [5.153, 5.364, 3.668], [1.428, 6.716, 2.353], [1.992, 5.032, 5.669], [7.59, 4.482, 8.983], [2.733, 3.682, 1.537], [2.943, 2.636, 6.749], [4.006, 8.181, 7.024], [8.734, 7.111, 7.967], [1.853, 7.116, 7.872], [2.191, 0.854, 0.205], [7.569, 1.36, 2.328], [0.05, 5.407, 7.249], [1.959, 9.695, 6.3], [1.092, 9.175, 1.237], [2.042, 5.647, 10.403], [5.698, 3.65, 6.366], [2.558, 2.396, 4.146], [3.434, 7.643, 9.91], [2.822, 7.334, 4.901], [0.243, 3.057, 5.799], [7.323, 5.348, 0.677], [0.579, 7.561, 10.181]], "Ta": [[7.596, 6.476, 9.657], [6.255, 5.149, 5.171], [2.248, 0.005, 1.851], [9.256, 6.259, 6.353]], "Ti": [[9.762, 1.568, 6.511], [3.959, 1.245, 4.154], [3.464, 8.971, 5.15], [4.868, 8.676, 0.136], [0.282, 9.62, 5.595], [9.878, 8.772, 0.509], [8.512, 9.424, 8.319], [3.572, 4.622, 0.418], [5.924, 7.765, 6.825], [4.464, 3.245, 7.853], [0.744, 5.972, 9.169], [2.949, 8.56, 8.467], [5.791, 0.641, 9.383], [9.387, 1.511, 1.513], [2.11, 7.456, 0.895], [6.517, 3.576, 10.427], [2.831, 0.818, 7.243], [1.419, 3.802, 7.098], [5.871, 0.747, 1.932], [0.821, 0.716, 9.491], [9.535, 3.566, 9.595], [0.69, 2.41, 3.94], [5.785, 5.932, 1.828], [9.848, 7.901, 3.631], [6.771, 8.482, 3.842], [3.021, 6.241, 6.585]]}}, "run_times": ["melt and quench on the learned potential PET-MAD-S 1.6 (with VASP's single points, to correct its pressure), 6 runs (97 to 103 atoms): 7,560 to 10,864 s each on 4 vCPUs (AMD EPYC).", "r²SCAN+rVV10 relaxation in VASP, 6 runs (97 to 103 atoms): 435 to 2,698 s each on 16 vCPUs (AMD EPYC, Intel Xeon).", "r²SCAN response to a field in VASP, 4 runs (99 to 103 atoms): 1,621 to 2,320 s each on 16 vCPUs (AMD EPYC).", "r²SCAN response to a field in VASP (again, by damped steps, as the Born charges had missed their sum rule), 2 runs (99 to 103 atoms): 2,495 to 3,866 s each on 16 vCPUs (AMD EPYC, Intel Xeon).", "r²SCAN+rVV10 force constants in VASP, 4 runs (99 to 103 atoms): 944 to 4,418 s each on 16 vCPUs (AMD EPYC, Intel Xeon).", "r²SCAN+rVV10 elastic constants in VASP, 6 runs (97 to 103 atoms): 1,710 to 2,871 s each on 16 vCPUs (AMD EPYC, Intel Xeon).", "HSE06 levels in VASP, 4 runs (99 to 103 atoms): 256 to 442 s each on 16 vCPUs (AMD EPYC, Intel Xeon).", "r²SCAN optical spectrum in VASP, 4 runs (99 to 103 atoms): 621 to 1,063 s each on 16 vCPUs (AMD EPYC, Intel Xeon)."]}